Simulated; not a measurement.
{"formula": "La2MgIrO6", "space_group": "P2_1/c", "property": "Bader charges", "method": {"name": "r²SCAN, with Bader's analysis of the density", "program": "our DFT code", "known_error": "In our tests on over 100 crystals, our DFT code's and VASP's mean charges of an element differed by 0.01 e in the median, and by about 0.3 e at most, in perchlorates, where our DFT code's match a calculation with all the electrons."}, "notes": ["A Bader charge is not an oxidation state: in a salt it's usually smaller, and in an alloy it also counts how the atoms share the space.", "Our own script averages the atoms' charges, and gives any maximum of the density on a bond between two like atoms of a non-metal or metalloid to those atoms.", "The values leave out spin–orbit coupling.", "The remaining notes are on the crystal's structure and ground state.", "The ground state's two gaps alone don't show whether spin–orbit coupling has inverted the bands.", "The magnetic orders were compared without spin–orbit coupling, which is strong on Ir, and can change which is lowest.", "r²SCAN can choose the wrong magnetic order, or give one to a crystal that really has none."], "caution": "The crystal's structure or ground state is in some doubt; see the notes after the results.", "values": {"mean_charges_e": {"La": 2.15, "Mg": 1.76, "Ir": 1.7, "O": -1.29}, "mean_basin_volumes_Å3": {"La": 17.5, "Mg": 4.4, "Ir": 11.8, "O": 12.2}}, "structure": {"cell": {"a": 5.6, "b": 5.651, "c": 9.613, "beta": 125.2}, "sites": [["La", "4e", 0.2382, 0.0419, 0.7488], ["Mg", "2a", 0, 0, 0], ["Ir", "2d", 0.5, 0, 0.5], ["O", "4e", 0.1624, 0.2111, 0.4536], ["O", "4e", 0.252, 0.7163, 0.4575], ["O", "4e", 0.3342, 0.0167, 0.253]], "relaxed_in": "r²SCAN", "starting_structure": "a calculated one from the Materials Project"}, "ground_state": {"method": "r²SCAN", "program": "our DFT code", "energy_above_hull_meV_per_atom": 0, "magnetic_order": "ferromagnetic"}, "notes_on_the_results": {"notes": ["The remaining notes are on the crystal's structure and ground state.", "Without a U, the gap in r²SCAN of a compound with moments on an open d shell can be several times too narrow."]}, "run_times": {"this_property": ["Our DFT code, r²SCAN single point with Bader charges (20 atoms, 160 k-points, spin-polarised): 32 s on 16 vCPUs (AMD EPYC)."]}}